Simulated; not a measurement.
{"formula": "MgZn2F6", "space_group": "P4_2/mnm", "property": "Bader charges", "method": {"name": "r²SCAN, with Bader's analysis of the density", "program": "our DFT code", "known_error": "In our tests on over 100 crystals, our DFT code's and VASP's mean charges of an element differed by 0.01 e in the median, and by about 0.3 e at most, in perchlorates, where our DFT code's match a calculation with all the electrons."}, "notes": ["A Bader charge is not an oxidation state: in a salt it's usually smaller, and in an alloy it also counts how the atoms share the space.", "Our own script averages the atoms' charges, and gives any maximum of the density on a bond between two like atoms of a non-metal or metalloid to those atoms.", "The remaining notes are on the crystal's structure and ground state.", "The gap of a halide in r²SCAN is typically 25 to 35% too narrow, by our tests."], "values": {"mean_charges_e": {"Mg": 1.8, "Zn": 1.53, "F": -0.81}, "mean_basin_volumes_Å3": {"Mg": 4.5, "Zn": 8.6, "F": 13.3}}, "structure": {"cell": {"a": 4.677, "c": 9.3}, "sites": [["Mg", "2a", 0, 0, 0], ["Zn", "4e", 0, 0, 0.3336], ["F", "4f", 0.2996, 0.2996, 0], ["F", "8j", 0.3046, 0.3046, 0.3365]], "relaxed_in": "r²SCAN", "starting_structure": "a calculated one from the Alexandria database"}, "ground_state": {"method": "r²SCAN", "program": "our DFT code", "energy_above_hull_meV_per_atom": 2, "magnetic_order": "none"}, "run_times": {"this_property": ["Our DFT code, r²SCAN single point with Bader charges (18 atoms, 192 k-points): 15 s on 4 vCPUs (AMD EPYC)."]}}